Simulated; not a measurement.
{"formula": "BaLaCuRuO6", "space_group": "P1", "property": "band gap and magnetic moments under pressure", "method": {"name": "r²SCAN, from cells of slightly less and more volume with the shape and atoms relaxed, at 0 K", "program": "dft", "known_error": "In our tests of r²SCAN on nine mostly stiff crystals without moments, the gap's dE/d ln V was on average 1.0 eV from the measured one and its dE/dP 7 meV per GPa, though a soft crystal's error per GPa can be many times that, and those tests say nothing of a magnet's slopes."}, "notes": ["The remaining notes are on the crystal's structure and ground state.", "r²SCAN binds monovalent Cu in oxides too weakly against divalent Cu and the metal, by about 0.1 eV for each Cu atom in our test against measurement. So it makes Cu₂O unstable against CuO and Cu, though the real one is stable.", "r²SCAN can choose the wrong magnetic order, or give one to a crystal that really has none."], "caution": "The crystal's structure or ground state is in some doubt; see the notes after the results.", "structure": {"cell": {"a": 5.45, "b": 5.466, "c": 5.731, "alpha": 61.87, "beta": 61.66, "gamma": 89.95}, "sites": [["Ba", "1a", 0, 0, 0], ["La", "1a", 0.4967, 0.4967, 0.0025], ["Cu", "1a", 0.2469, 0.7549, 0.5], ["Ru", "1a", 0.7514, 0.2565, 0.5], ["O", "1a", 0.072, 0.4732, 0.4594], ["O", "1a", 0.4698, 0.0638, 0.4735], ["O", "1a", 0.5198, 0.0572, 0.9582], ["O", "1a", 0.5418, 0.5431, 0.507], ["O", "1a", 0.9181, 0.9238, 0.563], ["O", "1a", 0.9952, 0.4693, 0.043]], "relaxed_in": "r²SCAN", "starting_structure": "a calculated one from the Alexandria database"}, "values": {"gap_slope_with_pressure_meV_per_GPa": -13.3, "gap_slope_with_log_volume_eV": 1.92, "least_direct_gap_slope_with_log_volume_eV": 1.75, "log_moment_slope_with_log_volume": 0.09, "hydrostatic_bulk_modulus_GPa": 144}, "ground_state": {"method": "r²SCAN", "program": "dft", "energy_above_hull_meV_per_atom": 34, "band_gap_eV": 0.77, "magnetic_order": "antiferromagnetic", "kind_of_order_is_decided_in_this_method": false}, "notes_on_the_results": {"notes": ["With 2% less and more volume (steps of 0.02 in ln V), and the shape and atoms relaxed, in the same magnetic order, the pressure changes by +3.07 and −2.69 GPa, which is a bulk modulus of 144 GPa. Each 1% of volume changes a by 0.26%, b by 0.28% and c by 0.39%, and the angles too.", "The r²SCAN gap changes by −42 meV when squeezed and by +35 meV when stretched, so dE/d ln V is 1.92 eV and dE/dP is −13.3 meV per GPa.", "The least direct gap changes by −37 meV when squeezed and by +32 meV when stretched, so its dE/d ln V is 1.75 eV and its dE/dP is −12.1 meV per GPa.", "The integral of the spin density's size, which is 0.37 μB per atom, changes by −0.19% when squeezed and by +0.17% when stretched, so d ln m/d ln V is 0.09.", "The remaining notes are on the crystal's structure and ground state.", "The crystal's relaxation began in space group I-4 with 10 atoms in the primitive cell, and didn't keep that symmetry.", "The magnetic order is undecided, since the states that were compared may fill their orbitals differently.", "Without a U, the gap in r²SCAN of a compound with moments on an open d shell can be several times too narrow.", "The ground state leaves out spin–orbit coupling, which is strong on Ru, and can change or remove the moments, and with them the order and any gap."]}, "run_times": {"this_property": ["r²SCAN relaxation in a fixed cell, 11 runs (20 atoms, 168 k-points, spin-polarised): from 54 s (2 steps) to 2.3 min (6 steps) on 16 vCPUs (AMD EPYC), summing to 18 min.", "r²SCAN single point with band energies, 3 runs (20 atoms, 168 k-points, spin-polarised): from 55 s (bands at 95 k-points) to 58 s (bands at 96 k-points) on 16 vCPUs (AMD EPYC), summing to 2.8 min.", "Together these used 5.4 vCPU-hours."]}}